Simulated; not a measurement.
{"formula": "WO3", "space_group": "P-1", "property": "point defect", "of": {"defect": "Yb on W's site", "site_is_one_of": [["W", "2i", 0.2429, 0.022, 0.284], ["W", "2i", 0.2488, 0.5244, 0.2167], ["W", "2i", 0.2514, 0.5292, 0.7192], ["W", "2i", 0.257, 0.0267, 0.7815]]}, "method": {"name": "r²SCAN supercell at one k-point, searched from several starting structures in PBEsol, corrected for its size, and set against HSE06's band edges", "program": "VASP 6.6.1, with our DFT code for the band edges and the permittivity, and pydefect 0.10.1 for the correction", "known_error": "Levels of a 4f shell weren't checked against measurement, but in r²SCAN Eu's lay 1.1 and 2.9 eV nearer the valence band, in two crystals, than an empirical model of spectra puts them; formation energies were 0.5 eV off for Schottky and Frenkel pairs, nearly all in halides, and a like calculation of neutral oxygen vacancies was 0.8 eV off."}, "notes": ["Charges from +2 to −4 were calculated, in a supercell of 64 atoms whose images lie 10.5 Å apart. There, at one mean-value k-point, away from Γ, VASP relaxed 29 defect structures with PBEsol, and then, with r²SCAN, the best at each charge that the defect held. A relaxation stops, often at its first step in the second functional, once it is predicted to gain under 4 meV more in the first or 8 meV in the second, and that gain is counted. One that runs out of steps may have up to 50 meV left. The size correction (after Kumagai and Oba) uses a static permittivity of 11 to 79 by axis. Of the four sites that W has, only three were calculated.", "The band edges are HSE06's, by our DFT code, 3.0 eV apart. Aligned by the mean electrostatic potential, HSE06's valence-band top lies 0.68 eV below r²SCAN's, and its conduction-band bottom 0.29 eV above r²SCAN's, whose gap is 2.00 eV with the supercell's settings. These values leave out spin–orbit coupling, which narrows the ground state's gap by 0.05 eV. Unless it is said below, a deep level stays put while those edges move, so its depth changes by that edge's shift.", "Each charge's spin was chosen in PBEsol, at a k-point that splits degenerate levels, so a higher one may be the true one. Only the nearest neighbours are listed, so longer bonds may be left out.", "The remaining notes are on the crystal's structure and ground state.", "The gap in r²SCAN is typically 20 to 30% too narrow, by our tests."], "caution": "Some of these results are doubtful; see the notes after them.", "values": {"stable_charges": null, "transition_levels": null}, "structure": {"cell": {"a": 7.361, "b": 7.525, "c": 7.734, "alpha": 89.02, "beta": 89.31, "gamma": 89.33}, "sites": [["W", "2i", 0.2429, 0.022, 0.284], ["W", "2i", 0.2488, 0.5244, 0.2167], ["W", "2i", 0.2514, 0.5292, 0.7192], ["W", "2i", 0.257, 0.0267, 0.7815], ["O", "2i", -0.0001, 0.9667, 0.2828], ["O", "2i", 0.0019, 0.4663, 0.7805], ["O", "2i", 0.2178, 0.5351, 0.4947], ["O", "2i", 0.2154, 0.0342, 1.0052], ["O", "2i", 0.2169, 0.2586, 0.276], ["O", "2i", 0.214, 0.7588, 0.7693], ["O", "2i", 0.2855, 0.7589, 0.2246], ["O", "2i", 0.2835, 0.2585, 0.731], ["O", "2i", 0.2823, 0.488, 0.9947], ["O", "2i", 0.2843, 0.9871, 0.5054], ["O", "2i", 0.4979, 0.4655, 0.282], ["O", "2i", 0.4996, 0.0331, 0.2153]], "relaxed_in": "r²SCAN", "starting_structure": "a measured one from the Crystallography Open Database"}, "ground_state": {"method": "r²SCAN", "program": "our DFT code", "energy_above_hull_meV_per_atom": 0, "magnetic_order": "none"}, "notes_on_the_results": {"notes": ["The defect's levels aren't settled, since at a charge of +2, 0, −1, −2 and −4 a run didn't finish or didn't settle.", "The study goes on without counting those runs of the defect, so none of the numbers below is settled. That leaves no calculated state at a charge of −4, though one there may be stable. It may lie far lower, so any formation energy below may be far too high, and any charge beyond those that were calculated is a guess. As the Fermi level rises through the gap, the defect's charge goes from +1 to −3. (+1/−3) lies 1.40 eV above the valence-band top and 1.58 eV below the conduction-band bottom. It takes more than one electron at once (negative U), and there the charge 0 lies 0.75 eV higher, −1 lies 0.43 eV higher and −2 lies 0.22 eV higher.", "At a charge of −3, with one unpaired electron and 95% of the atoms' spin on one Yb, it has 6 O at 2.11 to 2.28 Å, where W had 6 O at 1.76 to 2.16 Å. At a charge of +1, with three unpaired electrons and 82% of the atoms' spin on one Yb and two O, it has 6 O at 2.05 to 2.37 Å, where W had 6 O at 1.76 to 2.16 Å, and lies 0.5 Å off the site, and one O atom has moved 1.6 Å off its site.", "Formation energy, not settled: 4.41 eV with the Fermi level in mid-gap (3.28 eV at the valence-band top and −0.05 eV at the conduction-band bottom), under the conditions of growth that favour the defect most, with chemical potentials, counted from the elements at 0 K, of −7.54 eV for Yb and −5.95 eV for W, in equilibrium with O₂ gas at 1000 K and 1 bar and solid Yb₂WO₆ from the Materials Project. Where the energy is below zero, the defect would form until it had moved the Fermi level.", "At a charge of −2 the defect can capture an electron from the conduction-band bottom, which frees 1.80 eV. Its luminescence isn't settled, since its levels aren't, so these numbers are only for information. The atoms then move, by 2.3 amu^½ Å in mass-weighted distance, and give 0.89 eV to phonons, so the emission peaks at 0.91 eV. Of that relaxation, 0.41 eV is the correction for the cell's size, mostly for the ions' polarisation beyond it. The motion and its forces are only those within the cell. By the forces that set off that motion, the phonons' mean energy is 63 meV, and so the Huang–Rhys factor is 14. That makes the band 0.56 eV wide at half its height in the cold, and 0.61 eV at 300 K. The two states' parabolas cross 0.23 eV up, which is the classical barrier to capture without light. Any error in HSE06's gap passes into these energies. This capture is at the level (−2/−3), 1.17 eV above the valence-band top and 1.80 eV below the conduction-band bottom. That isn't among the levels above, since the state at a charge of −2 misses being stable by 0.22 eV where it comes nearest. In that state, with two unpaired electrons and 76% of the atoms' spin on one Yb and one O, it has 6 O at 2.10 to 2.22 Å, where W had 6 O at 1.76 to 2.16 Å.", "At a charge of +2, 0, −1, −2 and −4 at least one starting structure didn't settle, or rearranged the whole cell, and is left out. It didn't settle on every site, so a lower one may have been missed. Where Yb has a partly filled d or f shell, its levels are less sure, since r²SCAN misplaces such a shell. Spin–orbit coupling is left out, though it is strong in the f shell of Yb."]}, "run_times": {"this_property": ["Our DFT code, r²SCAN single point (32 atoms, 3×3×3 k-mesh): 17 s on 4 vCPUs (Intel Xeon 6975P-C).", "Our DFT code, HSE06 single point (32 atoms, 3×3×3 k-mesh): 2.1 min on 32 vCPUs (AMD EPYC).", "Our DFT code, r²SCAN single point with band energies (32 atoms, 48 k-points, bands at 4 k-points): 31 s on 16 vCPUs (Intel Xeon).", "Our DFT code, r²SCAN DFPT Γ-point phonons, permittivity and Born charges with their ground state (32 atoms, 36 k-points, further k-points of its own for the field's response): 4.0 min on 16 vCPUs (AMD EPYC).", "pydefect, finite-size charge corrections, 24 runs: 2 to 4 s each on 4 vCPUs, summing to 58 s.", "Its runs, timed or not, include those on the perfect crystal, and any on an element, but not those behind its hull of competing phases."]}}